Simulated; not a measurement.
{"formula": "Tl3Sc2SbS6", "space_group": "C2/m", "property": "refractive index and optical absorption", "method": {"name": "r²SCAN by independent particles, moved to HSE06's gap, without excitons, local fields, phonons or spin–orbit coupling", "program": "dft", "known_error": "In our tests on 54 crystals with direct gaps over 1.2 eV, it missed the refractive index measured below the gap by 3% on average, while Abbe numbers were about a quarter too high, and absorption near the edge was often only half the measured."}, "notes": ["If p, d or f levels of Tl and Sb form a band edge, spin–orbit coupling mixes them, which can shrink the spread between polarisations.", "The onsets share the error of HSE06's gap. In our tests on 150 semiconductors to which it gave 1 to 4 eV, HSE06 missed the measured gap by 0.3 eV on average, and was up to about 1 eV too narrow in ionic ones.", "Coordinates of k are in the reciprocal axes of the conventional cell.", "The remaining notes are on the crystal's structure and ground state.", "With spin–orbit coupling a gap in r²SCAN is usually too narrow, so it needn't be nearer the real one than the gap without."], "caution": "Some of these results are doubtful; see the notes after them.", "values": {"refractive_index_at_long_wavelengths": 3.15, "electronic_permittivity": 9.9, "refractive_index_at_589_nm": 3.73, "refractive_index_at_589_nm_by_polarisation": {"at 36° from a": 3.56, "at 19° from c": 3.73, "along b": 3.9}, "birefringence_at_long_wavelengths": 0.032, "birefringence_at_589_nm": 0.336, "abbe_number": null, "onset_of_direct_absorption_at_1_per_μm_eV": 1.6, "onset_above_band_gap_eV": 0.43, "onset_of_direct_absorption_at_10_per_μm_eV": 2.12, "direct_absorption_at_589_nm_per_μm": 9.5, "efficiency_of_an_ideal_solar_cell_0.5_μm_thick_by_direct_absorption_percent": 20.4}, "structure": {"cell": {"a": 6.718, "b": 11.629, "c": 7.763, "beta": 106.75}, "sites": [["Tl", "2a", 0, 0, 0], ["Tl", "4g", 0, 0.3357, 0], ["Sc", "4h", 0, 0.1667, 0.5], ["Sb", "2d", 0, 0.5, 0.5], ["S", "4i", 0.2171, 0, 0.6905], ["S", "8j", 0.2373, 0.3267, 0.6922]], "relaxed_in": "r²SCAN", "starting_structure": "a calculated one from the Alexandria database"}, "ground_state": {"method": "r²SCAN", "program": "dft", "energy_above_hull_meV_per_atom": 15, "magnetic_order": "none"}, "notes_on_the_results": {"notes": ["Every transition is moved up by 0.23 eV, which makes the least direct gap 1.57 eV, as in HSE06. The band gap in HSE06 is 1.17 eV, and without phonons nothing is absorbed between the two.", "The transition across r²SCAN's least direct gap, at the zone-boundary point k = (0, 1, 0), is allowed: its Kane energy 2|p|²/m is 1.81 eV, as a mean over polarisations.", "Some polarisation reaches 1 per μm at 1.57 eV, and at 1.66 eV all of them do, a spread of 0.09 eV. The first polarisation lies at 20° from a and the last nearly perpendicular to the ab plane, 79° apart.", "Up to 9 eV, the mean ε₂, smoothed by 0.1 eV, has a peak of 16 at 4.1 eV.", "Light of 589 nm lies above the direct gap, so the index there is the real part of a complex one, which we haven't tested and which can change fast with the wavelength. The mean index doesn't rise from 656 nm to 486, where it is 3.68 and 3.65, so it has no Abbe number.", "Sunlight (AM1.5G) offers 41.5 mA/cm² above the band gap of 1.17 eV, of which a film 500 nm thick on a mirror, with no reflection at its front, absorbs 25.6 by direct transitions. With only the radiative loss of a perfect absorber with that gap, a film's efficiency would be 20.4%. With so indirect a gap a real film also absorbs with a phonon's help, as silicon does, and could be far more efficient.", "Spin–orbit coupling, which is left out, narrows the least direct gap by 0.13 eV, and may move the onsets by as much.", "The remaining notes are on the crystal's structure and ground state.", "Without spin–orbit coupling, a narrow gap in r²SCAN of a compound of Sb, Te, Hg or Tl can be too wide as well as too narrow."]}, "run_times": {"this_property": ["HSE06 single point with band energies (12 atoms, 48 k-points, bands at 2 k-points): 18 s on 16 vCPUs (Intel Xeon).", "r²SCAN single point with independent-particle optics (12 atoms, 63 k-points, 120 bands, k·p interpolation between the k-points): 92 s on 4 vCPUs (Intel Xeon).", "r²SCAN single point with independent-particle optics (12 atoms, 63 k-points, 1 k-point for the optics, 29 empty bands): 26 s on 4 vCPUs (Intel Xeon).", "Together these used 13 vCPU-minutes."]}}